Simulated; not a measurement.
{"step": "C–H + NH₃ → C–NH₂ + H₂", "site": "a dangling bond on C, backed by three Si", "place": "0.8 Å into the 4H-SiC from interface 2, the C face, (000-1), of 4H-SiC under SiO₂", "stack": "SiO₂ on the polar faces of 4H-SiC", "series": ["a molecule that takes the H off one passivated site (at H187, a dangling bond on C, backed by three Si) in a stack of SiO₂ on the polar faces of 4H-SiC, by the molecule", "the step X–H + NH₃ → X–NH₂ + H₂ (X is the site's own atom), at the dangling bonds in a stack of SiO₂ on the polar faces of 4H-SiC"], "model": "The clean cell has 282 atoms and is 11.1 × 11.1 Å in the plane. It repeats 15 Å of 4H-SiC and 11 Å of amorphous SiO₂, with no vacuum. In the plane the 4H-SiC has r²SCAN's lattice constant (a = 3.078 Å). The film is one small, fully bonded network of about 2.2 g/cm³, which stands in for the glass. Interface 1 has 11 Si–O bonds to the film, with one C adatom on three Si. Interface 2 has eight C–Si and three C–O bonds to the film. The cell is one of 48 networks that were annealed by switching bonds under a model of springs, with eight H atoms on chosen sorts of site. The learned potential PET-MAD relaxed the lowest, and r²SCAN chose among eight for a low energy, a clean gap, a small field in the channel and a usual density. The cell was aged until 47 anneals and pushes with PET-MAD proposed nothing that r²SCAN put 0.01 eV lower. r²SCAN then relaxed its atoms and its period. A real interface has many local structures, and this is only one.", "method": "Plane-wave PAW DFT in our DFT code, with waves that fade out about a cutoff of 510 eV and end at 561, the one k-point (¼, ¼, ¼) and 0.01 eV of Gaussian smearing. A model of springs sketched routes for this step, with its possible partners and the sides from which they meet. PET-MAD and another learned potential followed those, and proposed 4 routes. The meta-GGA r²SCAN took a single point at each one's top, and relaxed the ends of the lowest 2, with all atoms free in a fixed lattice. It ran a climbing-image nudged elastic band of five inner images on 2 of them, and the one with about the lowest top is given, with a preference for the named bonds and for low ends. The screened hybrid HSE06 then relaxed that route's ends and band again. The values in the double range-separated hybrid HISS are single points on HSE06's structures. The values in r²SCAN+rVV10 and the GGA RPBE are single points on r²SCAN's structures. The periodic images of each stage's fitted dipole are removed by this study's own model of layered dielectrics. Every functional's start, top and end were solved with a search for lower electronic states. This is one step at one site of one model, and another mechanism can be lower. The energies have no vibrations, tunnelling or temperature.", "known_errors": "Against 10 measured activation energies of H₂'s reaction with dangling bonds and of the H's loss, with zero-point terms, HSE06 was 0.35 eV off on average (16% of their size). That missed our marks, but beat predicting no change between like cases. The others' mean misses were: HISS 0.36 eV (17%), r²SCAN 0.39 eV (18%). At the Si and Ge of a channel, its barriers counted from H₂ in the gas were on average 0.33 eV too low (21%), and its energies to free an H atom 0.48 eV too high (18%). Some of the measured barriers count from H₂ dissolved in the oxide, which could move that first error by 0.1 eV (6%) either way. Those are all in Si, SiGe, SiC or SiO₂, and no other material's, passivant's or step's energy was checked. In 162 cases drawn at random, a wider search from another seed found a top over 0.1 eV lower in r²SCAN for 11, by up to 1.05 eV (65% of its barrier). In 124 cases, VASP's r²SCAN barrier on the same structures differed by 0.01 eV on average (0.9%).", "notes": ["In HSE06 the program warned that an end may lie above its minimum, which would make the barrier from it too low."], "conventions": "The reaction energy is the end's less the start's. Each is this route's own local minimum, with the reactants or the products side by side, and their lowest form can lie well under it. Atoms keep their numbers in the clean stack, but for added ones and the site's own H, which follow those, and z runs across the layers. Each near atom is given in one periodic image, so a bond may cross the cell's edge. An IAO charge is an atom's charge in our DFT code's intrinsic atomic orbitals.", "bonds_in_HSE06": {"broken": ["C2–H283", "N284–H287"], "formed": ["C2–N284", "H283–H287"]}, "barrier_eV": {"HSE06": 4.89, "HISS": 5.23, "r²SCAN": 4.81, "r²SCAN+rVV10": 4.76, "RPBE": 4.68}, "reverse_barrier_eV": {"HSE06": 3.2, "HISS": 3.47, "r²SCAN": 3.1, "r²SCAN+rVV10": 3.09, "RPBE": 3.06}, "reaction_energy_eV": {"HSE06": 1.69, "HISS": 1.76, "r²SCAN": 1.71, "r²SCAN+rVV10": 1.67, "RPBE": 1.62}, "eV over the neutral passivated site alone and NH₃ in the gas": {"start": {"HSE06": 0.42, "HISS": 0.31, "r²SCAN": 0.16, "r²SCAN+rVV10": -0.12, "RPBE": 1.01}, "top": {"HSE06": 5.31, "HISS": 5.53, "r²SCAN": 4.97, "r²SCAN+rVV10": 4.65, "RPBE": 5.69}, "end": {"HSE06": 2.11, "HISS": 2.06, "r²SCAN": 1.87, "r²SCAN+rVV10": 1.56, "RPBE": 2.63}}, "agreement_of_the_functionals": {"spread_of_the_barrier": "0.55 eV, or 11% of HSE06's barrier", "all_give_the_reaction_energy_one_sign": true}, "paths": {"HSE06": {"distance_along_it_angstrom": [0.0, 2.24, 4.39, 9.9, 13.06, 15.78, 19.29], "uncorrected_energy_eV": [0.0, 0.02, 0.02, 1.45, 4.89, 3.27, 1.69], "lengths_angstrom": {"C2–H283": [1.1, 1.1, 1.1, 1.12, 1.65, 3.37, 5.0], "C2–N284": [5.23, 4.86, 5.28, 2.84, 2.02, 1.47, 1.47], "H283–H287": [4.3, 3.75, 4.18, 2.24, 2.06, 0.73, 0.74], "N284–H287": [1.01, 1.01, 1.01, 1.01, 1.01, 2.06, 4.34]}}, "r²SCAN": {"distance_along_it_angstrom": [0.0, 0.36, 3.62, 6.17, 8.93, 11.71, 15.22], "uncorrected_energy_eV": [0.0, 0.01, 1.22, 1.38, 4.81, 3.29, 1.71], "lengths_angstrom": {"C2–H283": [1.1, 1.1, 1.1, 1.13, 1.69, 3.41, 4.99], "C2–N284": [5.23, 5.2, 3.81, 2.81, 2.07, 1.49, 1.48], "H283–H287": [4.29, 4.35, 3.16, 2.33, 2.1, 0.73, 0.74], "N284–H287": [1.01, 1.01, 1.01, 1.01, 1.01, 2.03, 4.31]}}}, "hydrogen's_vibrations_in_r²SCAN": {"moving_atoms_with_all_others_held": ["H283", "H287"], "harmonic_modes_per_cm": {"start": [783, 925, 953, 1222, 2919, 3428], "top": [474, 908, 950, 1221, 1635, 3403], "end": [201, 224, 267, 315, 402, 4431]}, "note": "The top's unstable mode needs atoms that are held here, so it isn't among these, and the top's zero-point term keeps a mode too many.", "zero_point_energy_to_add_eV": {"barrier": {"H": -0.102, "D": -0.072}, "reverse_barrier": {"H": 0.171, "D": 0.121}, "reaction_energy": {"H": -0.272, "D": -0.192}}}, "rates": {"about": "Estimates as (kT/h) exp(−barrier/kT), with any zero-point term above, and with no entropy or tunnelling. They are for atoms that already lie as at that end, so the supply of a reactant isn't in them. A barrier under 0.15 eV has none, nor has a path with no top between its ends, or an end that is held or that lies over a dip. The isotope ratio is from the harmonic partition functions of the modes above. An error of 0.1 eV is a factor of 18 at 125 °C, and of 6 at 400 °C.", "forward at 125 °C": {"log10_per_second": {"HSE06": -47.7, "HISS": -52.0, "r²SCAN": -46.7, "r²SCAN+rVV10": -46.0, "RPBE": -45.0}, "spread_in_decades": 7.0, "rate_over_that_with_D_for_every_moving_H": 2.2}, "forward at 400 °C": {"log10_per_second": {"HSE06": -22.7, "HISS": -25.2, "r²SCAN": -22.1, "r²SCAN+rVV10": -21.7, "RPBE": -21.1}, "spread_in_decades": 4.1, "rate_over_that_with_D_for_every_moving_H": 1.5}, "reverse at 125 °C": {"log10_per_second": {"HSE06": -29.8, "HISS": -33.2, "r²SCAN": -28.5, "r²SCAN+rVV10": -28.4, "RPBE": -28.0}, "spread_in_decades": 5.2, "rate_over_that_with_D_for_every_moving_H": 0.5}, "reverse at 400 °C": {"log10_per_second": {"HSE06": -12.1, "HISS": -14.1, "r²SCAN": -11.3, "r²SCAN+rVV10": -11.3, "RPBE": -11.0}, "spread_in_decades": 3.1, "rate_over_that_with_D_for_every_moving_H": 0.8}}, "electrons_in_HSE06": {"gap of 4H-SiC, eV": 3.13, "start": {"iao_charges": {"H283": 0.21, "N284": -0.84, "H285": 0.28, "H286": 0.28, "H287": 0.28, "C2": -0.99}, "localised orbitals over the valence edge of 4H-SiC": [{"eV": -0.54, "spin": "both", "filling": 1.0, "largest_shares": {"N284": 0.35}}]}, "top": {"iao_charges": {"H283": -0.17, "N284": -0.65, "H285": 0.31, "H286": 0.3, "H287": 0.31, "C2": -0.68}, "localised orbitals over the valence edge of 4H-SiC": [{"eV": 0.98, "spin": "both", "filling": 1.0, "largest_shares": {"H283": 0.24, "C2": 0.14, "N284": 0.12, "Si16": 0.06}}, {"eV": 3.69, "spin": "both", "filling": 0.0, "largest_shares": {"C2": 0.19, "N284": 0.07, "H283": 0.05, "Si19": 0.03}}]}, "end": {"iao_charges": {"H283": -0.01, "N284": -0.66, "H285": 0.29, "H286": 0.29, "H287": 0.0, "C2": -0.66}, "localised orbitals over the valence edge of 4H-SiC": [{"eV": 0.11, "spin": "both", "filling": 1.0, "largest_shares": {"N284": 0.33, "C2": 0.14, "Si19": 0.06}}]}}, "ends_in_HSE06": {"start": [{"atom": "H283", "bonds_angstrom": {"C2": 1.096}}, {"atom": "N284", "bonds_angstrom": {"H285": 1.008, "H286": 1.009, "H287": 1.011}, "bond_angles_degrees": [105.9, 106.5, 106.8]}, {"atom": "H285", "bonds_angstrom": {"N284": 1.008}}, {"atom": "H286", "bonds_angstrom": {"N284": 1.009}}, {"atom": "H287", "bonds_angstrom": {"N284": 1.011}}, {"atom": "C2", "bonds_angstrom": {"H283": 1.096, "Si17": 1.86, "Si19": 1.876, "Si16": 1.878}, "bond_angles_degrees": [106.1, 108.4, 108.6, 108.9, 112.1, 112.4]}], "end": [{"atom": "H283", "bonds_angstrom": {"H287": 0.742}}, {"atom": "N284", "bonds_angstrom": {"H285": 1.007, "H286": 1.009, "C2": 1.467}, "bond_angles_degrees": [108.4, 113.1, 115.5]}, {"atom": "H285", "bonds_angstrom": {"N284": 1.007}}, {"atom": "H286", "bonds_angstrom": {"N284": 1.009}}, {"atom": "H287", "bonds_angstrom": {"H283": 0.742}}, {"atom": "C2", "bonds_angstrom": {"N284": 1.467, "Si17": 1.872, "Si19": 1.891, "Si16": 1.9}, "bond_angles_degrees": [99.3, 106.9, 110.9, 112.0, 112.3, 114.7]}]}, "near_atoms_in_HSE06_angstrom": {"start": {"H287": [0.73, -1.5, -2.55], "N284": [-0.14, -2.02, -2.52], "H285": [-0.55, -1.94, -3.44], "H286": [-0.74, -1.51, -1.88], "O266": [0.83, -1.52, 0.0], "H283": [-0.79, -0.11, 1.22], "O255": [2.33, 0.57, -0.2], "C2": [-0.71, -0.12, 2.32], "Si213": [2.3, -0.92, 0.34], "O260": [-1.39, 1.11, -1.99], "O275": [0.75, 2.36, -0.95], "Si206": [0.14, -2.9, 0.48], "Si19": [1.03, 0.4, 2.79], "O246": [-3.11, -1.1, -0.11], "O251": [-1.37, -2.99, -0.04], "O256": [-1.88, 2.55, 0.86], "Si16": [-1.14, -1.84, 2.94], "Si17": [-1.99, 1.08, 2.94], "C11": [0.15, -3.03, 2.33], "C3": [-1.63, 2.8, 2.28], "Si216": [-2.35, 0.54, -3.18], "O223": [-3.35, -0.64, -2.73], "C13": [-3.68, 0.55, 2.34], "Si214": [-3.29, 2.75, 0.04], "O269": [-1.35, 0.02, -4.35], "C34": [1.02, 0.4, 4.71], "Si193": [0.05, 0.65, -4.84], "O280": [1.13, -0.49, -5.2], "O265": [-3.21, -3.21, -3.15], "O272": [3.07, -1.91, -4.13], "O239": [1.22, -3.65, -4.42], "Si197": [2.71, -3.44, -3.79], "O221": [-1.29, -4.18, -4.79], "Si217": [0.1, -3.93, -5.56]}, "top, those over 0.1 Å from the start": {"H287": [0.0, 0.0, 0.0], "N284": [-0.75, 0.51, 0.46], "H285": [-1.6, 0.07, 0.12], "H286": [-0.77, 1.49, 0.21], "O266": [0.93, -1.63, -0.16], "H283": [-0.91, -1.36, 1.26], "O260": [-1.34, 1.15, -2.08], "O275": [0.8, 2.41, -1.04], "O251": [-1.38, -3.1, -0.18], "O256": [-1.96, 2.77, 0.85], "Si216": [-2.28, 0.5, -3.24], "O269": [-1.24, -0.1, -4.33], "O272": [3.18, -1.95, -4.21], "O239": [1.16, -3.54, -4.33]}, "end, those over 0.1 Å from the start": {"H287": [-0.19, -2.06, -2.85], "N284": [-1.01, 0.06, 0.84], "H285": [-0.41, -0.45, 0.22], "H286": [-1.02, 1.03, 0.54], "O266": [0.94, -1.65, -0.1], "H283": [-0.69, -2.1, -2.3], "O246": [-3.32, -1.21, -0.22], "O256": [-1.93, 2.67, 0.87], "O269": [-1.27, -0.05, -4.32], "O239": [1.18, -3.56, -4.32]}}, "other_routes_in_r²SCAN": ["Its top lies 0.00 eV over the given one's."], "run_times": ["r²SCAN relaxation in our DFT code (282 atoms): 48 s on 16 vCPUs (AMD EPYC).", "r²SCAN single point with a search for lower states in our DFT code, 4 runs (282 to 286 atoms): 100 to 386 s each on 16 vCPUs (AMD EPYC, Intel Xeon, Intel Xeon 6975P-C).", "sketches of the reaction's routes from a model of springs: 4 s on 2 vCPUs (AMD EPYC).", "searches for saddles and their ends with a learned potential, and not DFT (286 atoms): 174 s on one shared H100.", "r²SCAN single point in our DFT code, 4 runs (286 atoms): 37 to 108 s each on 16 vCPUs (AMD EPYC, Intel Xeon).", "r²SCAN relaxation of a reaction's end in our DFT code, 4 runs (286 atoms): 97 to 233 s each on 16 vCPUs (AMD EPYC).", "search of the reaction's routes with the learned potential PET-MAD (286 atoms): 1,326 s on 16 vCPUs (AMD EPYC).", "r²SCAN elastic band in our DFT code, 2 runs (286 atoms): 1,719 to 2,811 s each on 16 vCPUs (AMD EPYC, Intel Xeon).", "HSE06 relaxation in our DFT code (282 atoms): 221 s on 16 vCPUs (AMD EPYC).", "HSE06 single point with a search for lower states in our DFT code (282 atoms): 29 s on one H200.", "HSE06 relaxation of a reaction's end in our DFT code, 2 runs (286 atoms): 263 to 312 s each on 16 vCPUs (Intel Xeon).", "HSE06 elastic band in our DFT code (286 atoms): 3,378 s on 32 vCPUs (AMD EPYC).", "HSE06 single point with a search for lower states in our DFT code, 3 runs (286 atoms): 502 to 1,002 s each on 32 vCPUs (AMD EPYC, Intel Xeon).", "HISS single point with a search for lower states in our DFT code, 3 runs (286 atoms): 557 to 991 s each on 32 vCPUs (AMD EPYC, Intel Xeon).", "HISS single point with a search for lower states in our DFT code (282 atoms): 53 s on one H200.", "RPBE single point with a search for lower states in our DFT code, 4 runs (282 to 286 atoms): 65 to 119 s each on 16 vCPUs (AMD EPYC, AMD EPYC 9755).", "r²SCAN+rVV10 single point with a search for lower states in our DFT code, 4 runs (282 to 286 atoms): 80 to 287 s each on 16 vCPUs (AMD EPYC, Intel Xeon).", "r²SCAN displacements of hydrogen in our DFT code, 3 runs (286 atoms): 217 to 279 s each on 16 vCPUs (AMD EPYC)."]}